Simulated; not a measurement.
{"formula": "Mg2TiO4", "space_group": "P4_122", "property": "point defect", "of": {"defect": "Li on Mg's site", "site": ["Mg", "4c", 0.2521, 0.2521, 0.375]}, "method": {"name": "DD-RSH-CAM supercell at one k-point, with the atoms held where r²SCAN left them after a search in PBEsol, and corrected for its size", "program": "VASP 6.6.1, with our DFT code for the band gap and the permittivities, and pydefect 0.10.1 for the correction", "known_error": "Four deep acceptors' levels were 0.4 to 1.2 eV deeper than measured."}, "notes": ["VASP then ran DD-RSH-CAM on three of the defect's structures and on the perfect cell, with the atoms held. Those are the states that were stable in r²SCAN or might become so, and the hybrid hasn't tested any other charge. The valence-band top is the perfect cell's highest level, moved by r²SCAN's step from its k-point to the true top, and the gap of 7.1 eV is DD-RSH-CAM's by our DFT code. DD-RSH-CAM's share of exact exchange falls from 100% at short range to 26% at long range, which is the inverse of the crystal's electronic permittivity, and is half way between at 0.3 Å. Where a band edge is made of d levels whose shell isn't full, DD-RSH-CAM's gap can be far too wide: by 1 to 3 eV in the monoxides from MnO to NiO (Liu et al., 2020, J. Phys.: Condens. Matter 32, 015502). In our tests it is 0.7 eV too wide in TiO₂, whose shell is empty, and in LiCoO₂, whose cobalt has no moment, it is 6.5 eV where HSE06 gives 4.2.", "This Li has no valence electron left to give once the defect's charge is −1, so at +1 the further holes are on the host's atoms, some of which may have formed a new bond. Only the nearest neighbours are listed, so longer bonds may be left out.", "The remaining notes are on the crystal's structure and ground state.", "In a wide-gap oxide of Ti, V, Nb, Ta, Mo or W, the gap in r²SCAN is typically 0 to 15% below the measured edge of absorption, by our tests."], "caution": "Some of these results are doubtful; see the notes after them.", "structure": {"cell": {"a": 5.978, "c": 8.396}, "sites": [["Mg", "4a", 0, 0.2485, 0], ["Mg", "4c", 0.2521, 0.2521, 0.375], ["Ti", "4b", 0.5, 0.2365, 0], ["O", "8d", 0.0266, 0.2627, 0.7523], ["O", "8d", 0.2607, 0.4831, 0.9834]], "relaxed_in": "r²SCAN", "starting_structure": "a calculated one from the Materials Cloud three-dimensional crystals database, as copied in the data set Massive Atomic Diversity"}, "values": {"host_band_gap_eV": 7.11, "stable_charges": [1, -1], "further_charges_may_be_stable": true, "transition_levels": [{"charges": "+1/-1", "above_valence_band_eV": 2.1, "below_conduction_band_eV": 5.01}]}, "ground_state": {"method": "r²SCAN", "program": "our DFT code", "energy_above_hull_meV_per_atom": 5, "magnetic_order": "none"}, "notes_on_the_results": {"notes": ["Charges from +1 to −1 were calculated, in a supercell of 112 atoms whose images lie 11.9 Å apart. There, at one mean-value k-point, away from Γ, VASP relaxed eight defect structures with PBEsol, and then, with r²SCAN, the best at each charge that the defect held. A relaxation stops, often at its first step in the second functional, once it is predicted to gain under 4 meV more in the first or 8 meV in the second, and that gain is counted. One that runs out of steps may have up to 50 meV left. The size correction (after Kumagai and Oba) uses a static permittivity of 13.0 to 18.7 by axis. Of two sites it is on the one that is lowest at a charge of −1, by 0.02 eV in PBEsol. Its other charges were started only there, and on another site its levels may differ.", "As the Fermi level rises through the gap, the defect's charge goes from +1 to −1. (+1/−1) lies 2.10 eV above the valence-band top and 5.01 eV below the conduction-band bottom. It takes more than one electron at once, but there the charge 0 lies 0.04 eV higher, so near that a negative U isn't shown.", "Counting from the valence-band top, the study from r²SCAN's energies, in HSE06's gap of 5.2 eV, has (+1/0) unsettled at 0.72 eV; (0/−1) at 1.07 eV. That puts (0/−1) 4.16 eV below HSE06's conduction-band bottom. That study's energy at a charge of 0 isn't plain r²SCAN's, whose self-interaction tends to spread a carrier. The trapped hole's energy is taken from its orbital, as calculated in the same structure without that carrier.", "At a charge of −1, it has 4 O at 2.01 Å, where Mg had 4 O at 1.98 Å. At a charge of +1, it has 4 O at 1.93 to 2.09 Å, where Mg had 4 O at 1.98 Å, and 2 O atoms have moved 0.6 to 0.8 Å off their sites.", "At a charge of +1, DD-RSH-CAM leaves a force of 0.9 eV/Å, net of any in the perfect cell, on an atom, so that state might gain up to some tenths of an eV by relaxing. With self-interaction taken out, the study in r²SCAN traps a hole 1.07 eV from the valence-band top, at a charge of 0. Methods can differ by half an eV or more on such a carrier, even on one structure."]}, "run_times": {"this_property": ["Our DFT code, r²SCAN DFPT permittivity and Born charges with their ground state (28 atoms, 36 k-points, further k-points of its own for the field's response): 17 s on 16 vCPUs (Intel Xeon).", "Our DFT code, RPA@r²SCAN dielectric matrix at one q-point with its ground state (28 atoms, 2 k-points, 1,252 empty bands, 150 eV screening cutoff): 34 s on 16 vCPUs (AMD EPYC).", "Our DFT code, DD-RSH-CAM single point (28 atoms, 32 k-points): 76 s on 16 vCPUs (AMD EPYC).", "Our DFT code, r²SCAN single point (28 atoms, 36 k-points): 13 s on 4 vCPUs (AMD EPYC).", "Our DFT code, HSE06 single point (28 atoms, 32 k-points): 52 s on 16 vCPUs (AMD EPYC).", "Our DFT code, r²SCAN single point with band energies (28 atoms, 64 k-points, bands at 4 k-points): 22 s on 4 vCPUs (AMD EPYC).", "Our DFT code, r²SCAN DFPT Γ-point phonons, permittivity and Born charges with their ground state (28 atoms, 36 k-points, further k-points of its own for the field's response): 76 s on 16 vCPUs (AMD EPYC).", "pydefect, finite-size charge corrections, 12 runs: 2 to 3 s each on 4 vCPUs, summing to 29 s.", "Its runs, timed or not, include those on the perfect crystal, and the semilocal search for the defect's structures."]}}